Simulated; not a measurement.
{"formula": "Tl3Ce2MnS6", "space_group": "C2/m", "property": "magnetic ground state among collinear orders", "method": {"name": "r²SCAN+rVV10", "program": "dft", "known_error": "On compounds of Ce, Yb and the actinides in our tests, it told rightly whether a magnet has a net moment or is an antiferromagnet in 29 of 41, and gave moments to 30 of 43 that have no magnetic order. Its competing phases and elements may have used any of our builds. Put on one zero, their energies agreed within 0.13 meV per atom in nine of ten, but about one magnetic run in fifty ended in another state."}, "notes": ["The moments are spins alone, and a site's is that within a sphere whose radius is about 0.4 of its atom's shortest bond.", "The values with spin–orbit coupling rest on a further run, with no atom moved and the spins started along c. All the others leave it out.", "r²SCAN leaves the 4f electron of trivalent Ce at the Fermi level, which can make an insulator a metal. A partly filled 4f shell has several states in r²SCAN, and a calculation can end in one that is up to 0.1 eV per atom above the lowest.", "Plain r²SCAN's moments in the antiferromagnetic metals that we tested were about right where the measured ones are large, but 1 to 2 μB too high where those are about 2 μB or less. Plain r²SCAN also gives moments, small or large, to many metals that have no magnetic order.", "Without a U, r²SCAN+rVV10 can turn an insulating sulfide or selenide with moments into a metal, as r²SCAN did GaV₄S₈ in our tests, though most such metals had no gap in HSE06 either.", "The moment on Ce is the spin alone, without the orbital moment, which opposes the spin and is usually larger."], "caution": "Some of these results are doubtful; see the notes after them.", "structure": {"cell": {"a": 6.922, "b": 11.965, "c": 7.784, "beta": 107.28}, "sites": [["Tl", "2a", 0, 0, 0], ["Tl", "4g", 0, 0.3318, 0], ["Ce", "4h", 0, 0.1666, 0.5], ["Mn", "2d", 0, 0.5, 0.5], ["S", "4i", 0.2455, 0, 0.7017], ["S", "8j", 0.2259, 0.3402, 0.6976]], "relaxed_in": "r²SCAN+rVV10", "starting_structure": "a calculated one from the Alexandria database"}, "values": {"magnetic_order": "antiferromagnetic", "kind_of_order_is_decided_in_this_method": false, "net_moment_μB_per_formula_unit": 0.0, "site_moments_μB": {"Ce": [0.58, -0.58], "Mn": [4.4, -4.4]}, "with_spin_orbit": {"sizes_of_spin_moments_μB": {"Ce": 0.56, "Mn": 4.39}}, "without_it_on_the_same_k_points": {"sizes_of_spin_moments_μB": {"Ce": 0.58, "Mn": 4.4}}, "list_of_orders": [{"order": "the ground state's order (spins opposed in half of the Mn–Mn pairs at 6.91 Å, all at 6.94 Å, 2/3 of the Ce–Ce pairs at 4.00 Å, half at 7.77 Å, none of the Ce–Mn pairs at 3.98 Å and half at 4.00 Å)", "energy_meV_per_magnetic_atom": -38}, {"order": "spins opposed in all of the Mn–Mn pairs at 6.91 Å, none at 6.94 Å, 2/3 of the Ce–Ce pairs at 4.00 Å, none at 7.77 Å, all of the Ce–Mn pairs at 3.98 Å and none at 4.00 Å", "energy_meV_per_magnetic_atom": -38}, {"order": "spins opposed in all of the Mn–Mn pairs at 6.91 Å, none at 6.94 Å, 2/3 of the Ce–Ce pairs at 4.00 Å, all at 7.77 Å, none of the Ce–Mn pairs at 3.98 Å and all at 4.00 Å", "energy_meV_per_magnetic_atom": -36}, {"order": "parallel spins", "energy_meV_per_magnetic_atom": 0}, {"order": "Ce opposed to Mn (spins opposed in none of the Mn–Mn pairs at 6.91 Å, none at 6.94 Å, none of the Ce–Ce pairs at 4.00 Å, none at 7.77 Å, all of the Ce–Mn pairs at 3.98 Å and all at 4.00 Å)", "energy_meV_per_magnetic_atom": 10.0}]}, "ground_state": {"method": "r²SCAN+rVV10", "program": "dft", "energy_above_hull_meV_per_atom": 38}, "notes_on_the_results": {"notes": ["By their coarse meshes of k-points, the list's energies can be several meV off.", "The magnetic order is undecided, since the lowest states are too close to rank with confidence. One of them has a net moment of 5.0 μB per formula unit, and the values are for another. Mn spins are opposed in 2/3 of the Mn–Mn pairs at 6.92 Å and in none at 7.78 Å. Ce spins are opposed in 2/3 of the Ce–Ce pairs at 3.99 Å. The spins form (110) layers 1.9 Å apart, three up and three down.", "This is the lowest state found from 11 collinear starts. The list's distances and energies, per Ce or Mn atom, are from rougher runs with fewer k-points, on the structure relaxed from parallel spins. With the two compared states relaxed and with the full k-points, this state lies 38 meV per Ce or Mn atom below parallel spins. The list leaves out further states, from −35 up.", "The ground state's Fermi level lies less than 0.1 eV above a gap of about 0.5 eV, with 2 electrons between them for every 24 atoms, and less than 0.1 eV below a gap of about 0.6 eV, with 2 holes between them for every 24 atoms."]}}